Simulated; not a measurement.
{"formula": "NbO2", "space_group": "I4_1/a", "property": "the elastic constants, and the bulk, shear and Young's moduli", "method": {"name": "small strains, starting from the crystal as relaxed in rev-vdW-DF2", "program": "VASP 6.6.1", "run_in": "rev-vdW-DF2", "as_run": ["VASP strained the relaxed crystal, in rev-vdW-DF2."], "in_general": "The cell is strained slightly along each independent direction, its atoms are relaxed, and the elastic constants are read from the stresses, in the ground state's own method and magnetic order. The moduli are Hill's means for a dense polycrystal at 0 K. They say how a perfect crystal gives at first, and nothing of when it yields or breaks. Our DFT code, VASP or ABINIT gives the forces and stresses, and our own scripts fit the constants to them. Outside our DFT code they also relax the atoms, and they correct VASP's stress for its cutoff."}, "notes": ["VASP strained the relaxed crystal, in rev-vdW-DF2."], "values": {"bulk_modulus_in_GPa": null, "shear_modulus_in_GPa": null, "Young's_modulus_in_GPa": null}, "structure": {"origin_choice": 2, "cell": {"a": 13.711, "c": 6.028}, "sites": [["Nb", "16f", 0.1134, 0.1235, 0.4742], ["Nb", "16f", 0.125, 0.3834, 0.2212], ["O", "16f", 0.0131, 0.3736, -0.0146], ["O", "16f", 0.0271, 0.3763, 0.5056], ["O", "16f", 0.1248, 0.0237, 0.7484], ["O", "16f", 0.1254, 0.0127, 0.257]], "relaxed_in": "rev-vdW-DF2", "starting_structure": "a measured one from the Crystallography Open Database"}, "notes_on_the_results": {"notes": ["Stiffness: no result. A strained cell's calculation didn't finish."]}, "run_times": {"this_calculation": ["The learned potential PET-OMat, finite-difference Hessian to precondition DFT's relaxation, 2 runs (48 atoms): 23 to 26 s each on 4 vCPUs (AMD EPYC).", "VASP, rev-vdW-DF2 relaxation in a fixed cell for the elastic constants (48 atoms, 8×8×8 k-mesh, 6 steps): 6.6 h on 32 vCPUs (AMD EPYC).", "VASP, rev-vdW-DF2 relaxation in a fixed cell for the elastic constants, unfinished (48 atoms, 8×8×8 k-mesh): 10 h on 32 vCPUs (AMD EPYC).", "Together these used 530 vCPU-hours."]}}